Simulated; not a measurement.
{"material": "amorphous SiO₂", "defect": "interstitial Pt", "method": "These results are calculated by density functional theory, in the hybrid HSE06 unless a key names another functional. The film is modelled by 6 periodic cells, with no surface, which were chosen from 12 for a low energy, a wide gap and few dangling bonds. First the learned potential PET-MAD-S 1.6 quenched them from the melt at about 80 K/ps, with springs to keep hot anions from pairing. r²SCAN then aged each by keeping whichever of over 100 local disturbances lowered it, and r²SCAN+rVV10 relaxed it to zero stress. Plain r²SCAN then relaxed its atoms once more. Each site is a random hollow of a cell. The film only relaxes about the defect, and isn't melted or annealed with it, so an impurity that was there during growth may be bonded otherwise. The search can move the defect by a bond or more, and to another place at each charge. Our plane-wave PAW DFT code relaxed each charge at fixed volume and spin, first in r²SCAN (500 eV) from distorted starts and from the neighbouring charges' structures, and then in HSE06 (450 eV) from the best of those, at the k-point (¼, ¼, ¼), with Γ too for the band edges. Spin–orbit coupling and zero-point motion are left out. Charged cells have Kumagai and Oba's correction, and vertical levels that of Gake et al., both in our own code, with the film's dielectric constants from perturbation theory in r²SCAN, at Γ in one to three of its cells.", "known_error": "In our tests, mostly on vacancies, H and main-group guests in oxides and nitrides, a site's thermodynamic level in HSE06 moved by 0.05 eV in VASP at the same structures (root mean square), by 0.2 in a cell four times as large, and by 0.2 with 60% more starts, which moved a mean of six sites by 0.1. Most hardly moved, and a few by 1 eV or more. Those starts moved HSE06's vertical levels by 0.4 eV, and formation energies in both HSE06 and r²SCAN by 0.2, apart from two sites in Si₃N₄. Where we compared them, HSE06's gaps of such cells lay from about 1.5 eV under measured ones (SiO₂ and AlN) to about 1 over (Nb₂O₅), so whether a level near an edge is in a real film's gap isn't settled.", "check_against_measurements": "In HSE06, eleven vertical levels in amorphous oxides were 0.9 eV from measured absorption, photoemission and detrapping energies (root mean square), which misses our bar of 0.6, though an absorption also has the attraction that these leave out. The error in a change was 1.2 eV, against 2.1 for predicting none. HSE06's thermodynamic levels in two silicate glasses failed against redox potentials in melts: under 80% of pairs were in order, and changes were worse than predicting none. A melt compensates each charge and these cells don't, and the errors follow the defect's charge, by about 1 eV for each unit.", "warnings": ["Some of these results are doubtful; see the notes after them."], "definitions": "A level is the Fermi level at which two relaxed charges are equal in energy, whatever barrier lies between them. A vertical level keeps the atoms of its first charge, and has no attraction between electron and hole. Each method's edges are its own highest filled and lowest empty levels of the same cell with nothing added. They can be tail states, and they and the film's own traps can lie on the miscoordinated atoms that a fast quench leaves. U is the level at which a charge gains an electron less that at which it loses one. It is given only at sites where every carrier is on or beside the defect, and the spin on the Pt changes in both steps with no bond between anions made or broken, so its mean needn't be the difference of the mean levels. A carrier counts as spread if under about half of it lies in a sphere of 15 atoms' volume. So small a cell can't hold a shallow, hydrogen-like state. A state with no unpaired electron is spin-restricted. Each method has its own state of each charge, which is the lowest that it found, except that one with a spread carrier has to be 0.7 eV lower to count, and one with a carrier trapped elsewhere 0.5 eV. Charges that weren't tried can be lower, as the film itself can trap further carriers. A bond is any contact within 0.45 Å of the covalent radii's sum that no third atom bridges at over 80°. Formation energies have the Fermi level at the method's own valence edge, and exchange atoms with fcc Pt. They leave out what the glass itself gained, where undoing the defect shows a gain. If the Pt held all the change, its formal valence would be the charge. An atom's spin or share is that in its Voronoi cell.", "charges_tried": ["+2", "+1", "0", "−1"], "charges_left_out_as_too_large_for_the_cell": ["+4", "+3"], "site": "2 of 6", "place_angstrom": [5.63, 10.88, 10.45], "the_host_cells_atoms_by_number_of_bonds_in_r2scan": {"O": {"2": 72}, "Si": {"4": 36}}, "structure_before_relaxing_made_from_the_r2scan_host": {"lattice_angstrom": [[11.727, 0.015, -0.007], [0.015, 11.403, 0.171], [-0.007, 0.171, 11.573]], "positions_angstrom": {"O1": [3.82, 2.45, 1.67], "O2": [4.86, 1.62, 11.24], "O3": [5.85, 9.45, 1.54], "O4": [7.17, 10.68, 3.38], "O5": [0.85, 3.22, 7.81], "O6": [8.36, 8.76, 2.03], "O7": [6.43, 3.31, 5.99], "O8": [9.11, 4.17, 11.43], "O9": [11.18, 3.27, 10.03], "O10": [3.22, 9.47, 1.35], "O11": [8.32, 3.77, 4.19], "O12": [1.16, 5.36, 11.24], "O13": [7.91, 1.78, 7.53], "O14": [8.79, 6.46, 0.84], "O15": [11.63, 5.28, 2.88], "O16": [5.78, 6.83, 11.23], "O17": [3.09, 5.37, 9.44], "O18": [7.32, 2.04, 10.7], "O19": [3.64, 5.29, 0.4], "O20": [8.17, 5.28, 6.36], "O21": [9.35, 11.15, 6.89], "O22": [2.46, 0.52, 0.26], "O23": [4.16, 6.84, 4.23], "O24": [1.59, 3.27, 2.78], "O25": [9.71, 1.6, 11.51], "O26": [4.35, 0.02, 2.32], "O27": [10.11, 4.2, 7.78], "O28": [1.82, 3.36, 5.32], "O29": [9.74, 2.1, 5.67], "O30": [3.39, 2.97, 7.4], "O31": [10.5, 1.63, 8.13], "O32": [2.71, 7.66, 7.98], "O33": [7.91, 6.12, 9.99], "O34": [2.26, 5.29, 6.94], "O35": [10.15, 9.5, 11.03], "O36": [11.37, 3.28, 1.02], "O37": [10.45, 6.17, 10.46], "O38": [9.48, 6.71, 3.33], "O39": [6.07, 1.78, 3.05], "O40": [0.41, 8.67, 6.94], "O41": [2.91, 10.07, 10.35], "O42": [8.49, 11.21, 10.05], "O43": [2.39, 10.21, 7.74], "O44": [5.48, 5.63, 2.1], "O45": [10.49, 5.0, 5.21], "O46": [3.56, 0.79, 8.89], "O47": [9.61, 8.83, 5.98], "O48": [8.69, 1.38, 3.32], "O49": [3.83, 4.37, 3.79], "O50": [10.86, 8.05, 1.54], "O51": [5.88, 4.16, 11.47], "O52": [2.65, 8.63, 5.55], "O53": [0.72, 6.24, 8.84], "O54": [0.58, 7.9, 10.9], "O55": [0.8, 9.96, 0.5], "O56": [4.88, 9.89, 8.46], "O57": [7.2, 9.56, 7.13], "O58": [11.51, 7.32, 4.8], "O59": [6.25, 5.4, 4.52], "O60": [7.83, 11.16, 0.94], "O61": [7.63, 8.71, 10.56], "O62": [7.03, 0.81, 5.27], "O63": [10.34, 6.71, 7.13], "O64": [10.8, 2.86, 3.47], "O65": [5.33, 1.24, 7.14], "O66": [3.54, 1.84, 4.09], "O67": [5.32, 2.93, 9.14], "O68": [4.46, 9.29, 3.81], "O69": [5.12, 8.33, 6.26], "O70": [9.31, 9.15, 8.58], "O71": [6.15, 7.63, 8.66], "O72": [2.7, 3.19, 10.94], "Si73": [8.33, 0.85, 11.11], "Si74": [0.28, 6.41, 10.38], "Si75": [0.06, 3.68, 2.53], "Si76": [5.88, 2.74, 10.65], "Si77": [4.47, 9.85, 2.3], "Si78": [10.8, 6.07, 4.03], "Si79": [5.82, 8.86, 7.63], "Si80": [11.47, 8.79, 0.22], "Si81": [9.37, 1.3, 7.03], "Si82": [6.67, 1.8, 6.49], "Si83": [3.46, 10.57, 8.91], "Si84": [10.33, 3.1, 11.4], "Si85": [8.88, 9.63, 10.06], "Si86": [6.84, 7.34, 10.1], "Si87": [11.11, 3.1, 8.43], "Si88": [3.4, 1.83, 0.23], "Si89": [8.82, 9.66, 7.13], "Si90": [2.02, 8.8, 7.04], "Si91": [7.33, 9.98, 1.93], "Si92": [4.92, 5.55, 3.63], "Si93": [2.36, 10.31, 0.25], "Si94": [4.12, 8.26, 4.99], "Si95": [10.93, 7.91, 6.2], "Si96": [4.49, 1.52, 2.82], "Si97": [7.23, 0.81, 3.68], "Si98": [7.3, 4.45, 5.26], "Si99": [9.41, 2.56, 4.17], "Si100": [9.04, 5.75, 11.09], "Si101": [2.69, 3.24, 3.97], "Si102": [2.24, 6.15, 8.3], "Si103": [2.64, 4.81, 10.9], "Si104": [4.38, 2.0, 8.19], "Si105": [9.36, 7.51, 1.93], "Si106": [5.25, 5.38, 0.51], "Si107": [9.77, 5.28, 6.65], "Si108": [2.07, 3.68, 6.87], "Pt109": [5.63, 10.88, 10.45]}}, "gap_in_hse06_ev": 7.51, "gap_in_r2scan_ev": 6.36, "levels": [{"charges": "+2/+1", "above_valence_edge_in_hse06_ev": 1.56, "below_conduction_edge_in_hse06_ev": 5.95, "above_valence_edge_in_r2scan_ev": 0.68}, {"charges": "+1/0", "above_valence_edge_in_hse06_ev": 3.15, "below_conduction_edge_in_hse06_ev": 4.36, "above_valence_edge_in_r2scan_ev": 2.13}, {"charges": "0/−1", "above_valence_edge_in_hse06_ev": 5.4, "below_conduction_edge_in_hse06_ev": 2.11, "above_valence_edge_in_r2scan_ev": 4.44}], "vertical_levels": [{"from_charge": "+2", "to_charge": "+1", "above_valence_edge_in_hse06_ev": 3.3, "below_conduction_edge_in_hse06_ev": 4.21}, {"from_charge": "+1", "to_charge": "+2", "above_valence_edge_in_hse06_ev": -0.06, "below_conduction_edge_in_hse06_ev": 7.57, "notes_on_hse06": ["Here it lies within the valence band."]}, {"from_charge": "+1", "to_charge": "0", "above_valence_edge_in_hse06_ev": 5.17, "below_conduction_edge_in_hse06_ev": 2.34}, {"from_charge": "0", "to_charge": "+1", "above_valence_edge_in_hse06_ev": 0.93, "below_conduction_edge_in_hse06_ev": 6.58}, {"from_charge": "0", "to_charge": "−1", "above_valence_edge_in_hse06_ev": 6.71, "below_conduction_edge_in_hse06_ev": 0.8}, {"from_charge": "−1", "to_charge": "0", "above_valence_edge_in_hse06_ev": 4.01, "below_conduction_edge_in_hse06_ev": 3.51}], "u_by_charge_in_hse06_ev": {"+1": 1.58, "0": 2.25}, "states_in_hse06": [{"charge": "+2", "unpaired_electrons": 0, "carriers": "on or beside the defect", "lowest_of_the_charges_tried_at_fermi_levels": "below 1.56 eV", "formation_energy_in_r2scan_ev": 0.84, "correction_included_in_hse06_ev": 2.25, "bonds_of_the_added_Pt": "O at 2.07, O at 2.10, O at 2.12, O at 2.13 Å", "other_minima": [{"uncorrected_energy_over_this_in_hse06_ev": 0.93, "unpaired_electrons": 2}], "unpaired_electrons_tried_in_either_method": [0, 2], "starts": {"HSE06": 2, "r²SCAN": 13}, "largest_force_ev_per_angstrom": 0.039, "relaxed_positions_of_atoms_that_moved_over_0.15_angstrom": {"O3": [5.75, 9.59, 1.28], "O4": [7.0, 10.68, 3.29], "O11": [8.29, 3.64, 4.26], "O13": [8.05, 1.75, 7.48], "O14": [8.9, 6.55, 0.79], "O21": [9.44, 11.06, 6.99], "O27": [10.2, 4.11, 7.67], "O29": [9.85, 1.92, 5.57], "O30": [3.47, 2.9, 7.27], "O31": [10.65, 1.58, 8.05], "O41": [3.33, 10.13, 10.53], "O43": [2.48, 10.14, 7.84], "O50": [10.85, 8.23, 1.57], "O55": [0.8, 10.02, 0.3], "O56": [5.01, 9.81, 8.72], "O61": [7.33, 8.87, 10.54], "O65": [5.47, 1.15, 7.29], "O68": [4.61, 9.15, 3.72], "O70": [9.2, 9.05, 8.66], "Si81": [9.5, 1.23, 6.98], "Pt109": [5.41, 9.7, 10.75]}}, {"charge": "+1", "unpaired_electrons": 1, "carriers": "on or beside the defect", "lowest_of_the_charges_tried_at_fermi_levels": "above 1.56 eV and below 3.15 eV", "formation_energy_in_r2scan_ev": 1.51, "correction_included_in_hse06_ev": 0.7, "bonds_of_the_added_Pt": "O at 2.16, O at 2.19, O at 2.39 Å", "atoms_with_most_spin": [{"atom": "Pt109", "spin": 0.81}], "unpaired_electrons_tried_in_either_method": [1, 3], "starts": {"HSE06": 1, "r²SCAN": 11}, "largest_force_ev_per_angstrom": 0.029, "relaxed_positions_of_atoms_that_moved_over_0.15_angstrom": {"O3": [5.77, 9.63, 1.34], "O6": [8.18, 8.7, 2.04], "O26": [4.22, 0.02, 2.42], "O50": [10.76, 8.16, 1.63], "O53": [0.77, 6.41, 8.9], "O54": [0.57, 7.91, 11.07], "O56": [4.89, 9.84, 8.66], "O68": [4.56, 9.16, 3.68], "Pt109": [5.44, 9.79, 10.78]}}, {"charge": "0", "unpaired_electrons": 0, "carriers": "on or beside the defect", "lowest_of_the_charges_tried_at_fermi_levels": "above 3.15 eV and below 5.40 eV", "formation_energy_in_r2scan_ev": 3.64, "bonds_of_the_added_Pt": "O at 1.93, Si at 2.25 Å", "unpaired_electrons_tried_in_either_method": [0, 2], "starts": {"HSE06": 1, "r²SCAN": 18}, "largest_force_ev_per_angstrom": 0.016, "relaxed_positions_of_atoms_that_moved_over_0.15_angstrom": {"O1": [3.7, 2.45, 1.79], "O2": [4.76, 1.6, 11.38], "O3": [5.67, 9.85, 1.21], "O4": [6.99, 10.68, 3.32], "O5": [0.73, 2.93, 7.66], "O6": [7.86, 8.56, 2.07], "O8": [9.29, 4.23, 11.48], "O10": [3.05, 9.61, 1.27], "O12": [1.26, 5.43, 11.36], "O13": [7.71, 1.68, 7.54], "O15": [11.4, 5.22, 2.73], "O16": [5.93, 6.73, 11.1], "O18": [7.26, 1.91, 10.81], "O21": [9.2, 11.15, 6.78], "O22": [2.26, 0.69, 0.42], "O24": [1.51, 3.36, 2.95], "O26": [4.05, 0.0, 2.59], "O28": [1.94, 3.72, 5.43], "O29": [9.57, 2.15, 5.7], "O30": [3.31, 3.25, 7.63], "O31": [10.26, 1.63, 8.15], "O32": [3.14, 7.52, 7.79], "O33": [8.15, 6.1, 9.98], "O34": [1.7, 5.35, 7.37], "O36": [11.49, 3.13, 1.01], "O37": [10.65, 6.25, 10.51], "O38": [9.36, 6.73, 3.44], "O39": [5.91, 1.74, 3.07], "O40": [0.87, 8.4, 6.83], "O41": [2.19, 10.35, 10.4], "O43": [2.67, 10.11, 7.85], "O44": [5.64, 5.65, 2.07], "O46": [3.3, 0.95, 8.94], "O47": [10.25, 9.04, 5.94], "O48": [8.52, 1.35, 3.39], "O49": [3.91, 4.34, 3.67], "O50": [10.47, 8.48, 1.91], "O52": [3.05, 8.85, 5.51], "O53": [1.09, 7.03, 9.31], "O54": [0.53, 7.93, 11.71], "O55": [0.48, 10.21, 0.85], "O56": [5.67, 9.83, 7.99], "O57": [7.75, 8.88, 6.7], "O58": [11.66, 7.18, 4.65], "O60": [8.01, 11.04, 0.96], "O61": [7.63, 8.7, 10.31], "O62": [6.78, 0.74, 5.29], "O63": [10.48, 6.73, 7.01], "O64": [10.7, 2.76, 3.43], "O65": [5.08, 1.4, 7.11], "O66": [3.42, 1.92, 4.24], "O68": [4.67, 9.06, 3.47], "O69": [5.48, 8.1, 5.95], "O70": [9.54, 9.25, 8.53], "O71": [6.4, 7.32, 8.43], "Si74": [0.44, 6.67, 10.73], "Si77": [4.34, 9.94, 2.19], "Si79": [6.28, 8.52, 7.29], "Si80": [11.27, 8.95, 0.59], "Si81": [9.18, 1.28, 7.01], "Si82": [6.48, 1.79, 6.49], "Si83": [3.28, 10.72, 9.23], "Si86": [6.97, 7.21, 9.94], "Si88": [3.31, 1.9, 0.33], "Si89": [9.16, 9.57, 6.99], "Si90": [2.44, 8.77, 7.0], "Si91": [7.17, 10.01, 1.86], "Si93": [2.01, 10.51, 0.39], "Si94": [4.35, 8.2, 4.8], "Si95": [11.3, 7.83, 6.11], "Si96": [4.31, 1.52, 2.96], "Si97": [7.06, 0.78, 3.71], "Si100": [9.24, 5.8, 11.13], "Si101": [2.68, 3.37, 4.06], "Si102": [2.29, 6.34, 8.49], "Si104": [4.22, 2.11, 8.27], "Si105": [9.13, 7.57, 2.08], "Si108": [1.93, 3.79, 7.02], "Pt109": [5.3, 9.96, 9.89]}}, {"charge": "−1", "unpaired_electrons": 1, "carriers": "on or beside the defect", "lowest_of_the_charges_tried_at_fermi_levels": "above 5.40 eV", "formation_energy_in_r2scan_ev": 8.08, "correction_included_in_hse06_ev": 0.16, "bonds_of_the_added_Pt": "O at 2.06, Si at 2.18 Å", "atoms_with_most_spin": [{"atom": "Pt109", "spin": 0.69}, {"atom": "O56", "spin": 0.12, "from_the_added_atom_angstrom": 2.1, "bonds": "Si at 1.58, Pt at 2.06 Å"}], "unpaired_electrons_tried_in_either_method": [1], "starts": {"HSE06": 1, "r²SCAN": 13}, "largest_force_ev_per_angstrom": 0.02, "relaxed_positions_of_atoms_that_moved_over_0.15_angstrom": {"O1": [3.7, 2.46, 1.82], "O2": [4.74, 1.63, 11.4], "O3": [5.68, 9.88, 1.31], "O5": [0.76, 2.97, 7.65], "O6": [7.86, 8.56, 2.08], "O8": [9.29, 4.23, 11.46], "O10": [3.04, 9.63, 1.26], "O12": [1.24, 5.45, 11.38], "O13": [7.74, 1.69, 7.53], "O15": [11.39, 5.2, 2.71], "O16": [5.93, 6.73, 11.06], "O18": [7.23, 1.91, 10.83], "O19": [3.76, 5.37, 0.44], "O21": [9.15, 11.11, 6.72], "O22": [2.24, 0.71, 0.46], "O24": [1.5, 3.34, 2.94], "O26": [4.0, 0.0, 2.64], "O28": [1.92, 3.77, 5.4], "O29": [9.58, 2.11, 5.68], "O30": [3.34, 3.3, 7.57], "O31": [10.3, 1.6, 8.09], "O32": [3.2, 7.56, 7.87], "O33": [8.13, 6.08, 9.97], "O34": [1.74, 5.4, 7.34], "O36": [11.49, 3.12, 0.98], "O37": [10.64, 6.27, 10.5], "O38": [9.36, 6.72, 3.42], "O39": [5.91, 1.7, 3.06], "O40": [0.96, 8.24, 6.83], "O41": [2.06, 10.43, 10.38], "O43": [2.53, 10.15, 7.85], "O44": [5.63, 5.69, 2.05], "O46": [3.14, 1.03, 8.89], "O47": [10.46, 9.12, 5.96], "O48": [8.52, 1.34, 3.37], "O49": [3.88, 4.39, 3.63], "O50": [10.45, 8.47, 1.88], "O52": [3.12, 8.87, 5.57], "O53": [1.08, 7.03, 9.31], "O54": [0.53, 7.95, 11.71], "O55": [0.48, 10.22, 0.9], "O56": [6.35, 9.97, 7.85], "O57": [8.01, 8.59, 6.5], "O58": [11.67, 7.16, 4.62], "O60": [8.01, 11.05, 0.99], "O61": [7.7, 8.66, 10.34], "O62": [6.78, 0.77, 5.3], "O63": [10.48, 6.73, 6.96], "O64": [10.69, 2.76, 3.4], "O65": [5.07, 1.39, 7.14], "O66": [3.44, 1.97, 4.26], "O67": [5.24, 2.86, 9.25], "O68": [4.64, 9.07, 3.49], "O69": [5.57, 8.15, 5.94], "O70": [9.55, 9.28, 8.51], "O71": [6.48, 7.36, 8.37], "Si74": [0.43, 6.68, 10.73], "Si77": [4.32, 9.95, 2.2], "Si79": [6.53, 8.55, 7.2], "Si80": [11.27, 8.97, 0.58], "Si81": [9.19, 1.24, 6.98], "Si82": [6.48, 1.78, 6.52], "Si83": [3.22, 10.77, 9.24], "Si86": [6.99, 7.23, 9.9], "Si88": [3.29, 1.91, 0.36], "Si89": [9.24, 9.53, 6.93], "Si90": [2.47, 8.77, 7.05], "Si91": [7.18, 10.01, 1.9], "Si93": [1.99, 10.53, 0.39], "Si94": [4.4, 8.23, 4.84], "Si95": [11.36, 7.8, 6.08], "Si96": [4.31, 1.52, 2.97], "Si97": [7.06, 0.77, 3.73], "Si100": [9.23, 5.8, 11.11], "Si101": [2.68, 3.4, 4.04], "Si102": [2.31, 6.37, 8.5], "Si104": [4.17, 2.11, 8.27], "Si105": [9.12, 7.56, 2.06], "Si108": [1.95, 3.83, 7.0], "Pt109": [5.27, 10.12, 9.6]}}], "notes_on_the_results": {"warnings": ["HSE06 often shares a hole between two O in silica, as at five of our six sites of Al there, where spin resonance finds it on one."]}}